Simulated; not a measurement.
{"formula": "Sc3AuC", "space_group": "P-6", "property": "orbital make-up of the electronic states", "method": {"name": "r²SCAN, with Löwdin's projections of the states", "program": "our DFT code", "known_error": "In our tests on 61 crystals, our DFT code and VASP agreed within 0.05 eV on a centre and 1 point on a share nine times in ten, but another choice of orbitals often changes a share by 10 to 60% of itself, and typically moves a centre by 0.1 eV, or by 0.3 for an early metal's d and 0.7 for a metal's p."}, "notes": ["Our DFT code projects the states on free atoms' orbitals, made orthogonal by Löwdin's method, and our own script averages over energy, so counts and shares are approximate.", "A shell's centre is the mean energy of the middle 80% of its filled states, over all its element's atoms, and its marks are the means around their 10% and 90% points. Its count includes its share of the bonds, so a formally empty shell has one too.", "Energies are from the Fermi level, and states are counted down to −12 eV, or −17 for Sc 3d and C 2p. A shell may have gaps between its marks, so its centre is a mean and needn't be a level. Weight in a distant band can pull a mark far out, and the centre too.", "Densities of states are of both spins, and are converged to about 5%, except beside narrow peaks and in dips. Those at the Fermi level are averaged over about 0.1 eV, so beside a steep edge they take in its tail.", "The rest of the states lies in shells that aren't named, such as most elements' outer s, or in no orbital, as between the atoms. Most metals' empty p shells aren't projected on, so their neighbours' counts and shares take in part of that weight.", "The d shell of Sc is wide enough to take in part of the neighbours' states, so its weight in the filled states and at the Fermi level can be too high.", "These states are calculated without spin–orbit coupling, which would split Au 5d."], "caution": "The crystal's structure or ground state is in some doubt; see the notes after the results.", "structure": {"cell": {"a": 6.526, "c": 4.72}, "sites": [["Sc", "3j", 0.0268, 0.4272, 0], ["Sc", "3k", 0.3438, 0.2408, 0.5], ["Au", "1a", 0, 0, 0], ["Au", "1d", "1/3", "2/3", 0.5], ["C", "2i", "2/3", "1/3", 0.1684]], "relaxed_in": "r²SCAN", "starting_structure": "a calculated one from the Alexandria database"}, "values": {"filled_shells": {"Sc 3d": {"electrons_per_atom": 1.9, "centre_eV": -1.92, "lower_mark_eV": -5.7, "upper_mark_eV": -0.2}, "Au 5d": {"electrons_per_atom": 9.5, "centre_eV": -5.15, "lower_mark_eV": -5.4, "upper_mark_eV": -4.8}, "C 2p": {"electrons_per_atom": 3.4, "centre_eV": -3.57, "lower_mark_eV": -7.5, "upper_mark_eV": -1.3}}, "states_at_the_fermi_level_per_eV_per_atom": 0.9, "mean_states_per_eV_per_atom_in_ranges_from_the_fermi_level": {"−1.5 to 0 eV": 0.65, "−0.3 to 0 eV": 0.91, "0 to 0.3 eV": 0.59, "0 to 1.5 eV": 0.75}, "shares_at_the_fermi_level_percent": {"Sc 3d": 74, "C 2p": 3, "Au 5d": 2, "the rest": 21}, "states_at_the_fermi_level_per_eV_per_atom_of_its_element": {"Sc 3d": 1.12, "Au 5d": 0.069, "C 2p": 0.14}}, "ground_state": {"method": "r²SCAN", "program": "our DFT code", "energy_above_hull_meV_per_atom": 79, "magnetic_order": "none"}, "notes_on_the_results": {"notes": ["Within 1.5 eV of the Fermi level the density of states, per eV and atom and averaged over about 0.1 eV, is highest (1.42) at +1.05 eV. Within 1.5 eV of the Fermi level it is lowest (0.039) at +0.55 eV.", "The remaining notes are on the crystal's structure and ground state.", "The crystal lies 79 meV per atom above another structure of this formula, one from OQMD in space group Pnma."]}, "run_times": {"this_property": ["Our DFT code, r²SCAN single point with density of states (10 atoms, 392 k-points, 2,016-point k-mesh for the density of states): 58 s on 16 vCPUs (Intel Xeon)."]}}